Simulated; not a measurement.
{"formula": "SrPdO(AsO4)", "space_group": "C2/c", "property": "magnetic ground state among collinear orders", "method": {"name": "r²SCAN", "program": "dft", "known_error": "On insulators without a U in our tests, it told rightly whether a magnet has a net moment or is an antiferromagnet in 124 of 135, missed measured ordered moments by 0.4 μB on average, and gave an order to 9 of 22 that really have none. Its competing phases and elements may have used one too. Put on one zero, their energies agreed within 0.13 meV per atom in nine of ten, but about one magnetic run in fifty ended in another state."}, "notes": ["The moments are spins alone, and a site's is that within a sphere whose radius is about 0.4 of its atom's shortest bond."], "caution": "Some of these results are doubtful; see the notes after them.", "values": {"magnetic_order": "antiferromagnetic", "kind_of_order_is_decided_in_this_method": true, "net_moment_μB_per_formula_unit": 0.0, "site_moments_μB": {"Pd": [0.22, -0.22]}, "list_of_orders": [{"order": "spins opposed in all of the Pd–Pd pairs at 3.42 Å and all at 5.92 Å", "energy_meV_per_magnetic_atom": -5.9}, {"order": "the ground state's order (spins opposed in all of the Pd–Pd pairs at 3.42 Å and none at 5.92 Å)", "energy_meV_per_magnetic_atom": -5.8}, {"order": "parallel spins (0.1 μB on Pd)", "energy_meV_per_magnetic_atom": 0}, {"order": "spins opposed in half of the Pd–Pd pairs at 3.42 Å and all at 5.92 Å", "energy_meV_per_magnetic_atom": 2.1}]}, "structure": {"cell": {"a": 7.273, "b": 9.362, "c": 6.825, "beta": 103.35}, "sites": [["Sr", "4e", 0, 0.3621, 0.25], ["Pd", "4a", 0, 0, 0], ["As", "4e", 0, 0.7132, 0.25], ["O", "4e", 0, 0.0867, 0.25], ["O", "8f", 0.1273, 0.3931, 0.9282], ["O", "8f", 0.1362, 0.1792, 0.636]], "relaxed_in": "r²SCAN", "starting_structure": "a calculated one from the Alexandria database"}, "ground_state": {"method": "r²SCAN", "program": "dft", "energy_above_hull_meV_per_atom": 71}, "notes_on_the_results": {"notes": ["By their coarse meshes of k-points, the list's energies can be several meV off.", "Spins are opposed in all of the Pd–Pd pairs at 3.41 Å. The spins form alternating (001) layers, 3.3 Å apart.", "This is the lowest state found from eight collinear starts. The list's distances and energies, per Pd, are from rougher runs with fewer k-points, on the structure relaxed from parallel spins. With the two compared states relaxed and with the full k-points, this state lies 7.6 meV per Pd below parallel spins. The order that is lowest in the list has no final run to set against this one, so the pattern of the opposed spins is in doubt. The list leaves out the state without moments, which lies at +2.3.", "In r²SCAN, a gap as narrow as this crystal's is often half the real one, or less."]}}